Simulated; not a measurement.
{"formula": "Sr3Ce2ThN6", "space_group": "C2/m", "property": "electric field gradients and quadrupole couplings", "method": {"name": "r²SCAN", "program": "our DFT code", "known_error": "In our tests on 74 crystals, 83 quadrupole couplings of various elements lay typically 10% from the measured ones, and within 25% four times in five, though small ones can be far off."}, "notes": ["The gradients are for atoms at rest. Vzz is the tensor's principal value of largest size. A coupling is the size of eQVzz/h, for the isotope's tabulated quadrupole moment Q (Stone, IAEA, INDC(NDS)-0833, 2021). A site's number counts its element's sites in the structure's order.", "Spin–orbit coupling is left out, which can move the gradients at and beside Ce and Th. In our tests it moved some heavy elements' by next to nothing, and Bi's in Bi₂Se₃ by over half.", "We haven't compared a gradient at Th with measurement, so the known error doesn't cover it.", "The remaining notes are on the crystal's structure and ground state.", "The gap in r²SCAN is typically 20 to 30% too narrow, by our tests.", "With spin–orbit coupling a gap in r²SCAN is usually too narrow, so it needn't be nearer the real one than the gap without."], "structure": {"cell": {"a": 6.353, "b": 11.003, "c": 6.381, "beta": 109.37}, "sites": [["Sr", "2a", 0, 0, 0], ["Sr", "4g", 0, 0.3313, 0], ["Ce", "4h", 0, 0.1664, 0.5], ["Th", "2d", 0, 0.5, 0.5], ["N", "4i", 0.2316, 0, 0.7084], ["N", "8j", 0.2383, 0.3312, 0.7084]], "relaxed_in": "r²SCAN", "starting_structure": "a calculated one from the Alexandria database"}, "values": {"sites": {"Sr1": {"Vzz_1e21_V_per_m2": -6.01, "asymmetry": 0.07, "isotope": "87Sr", "quadrupole_coupling_size_MHz": 44.3, "highest_NQR_line_MHz": 7.38}, "Sr2": {"Vzz_1e21_V_per_m2": -5.81, "asymmetry": 0.06, "isotope": "87Sr", "quadrupole_coupling_size_MHz": 42.9, "highest_NQR_line_MHz": 7.14}, "Ce": {"Vzz_1e21_V_per_m2": 15.7, "asymmetry": 0.0}, "Th": {"Vzz_1e21_V_per_m2": 41.9, "asymmetry": 0.01, "isotope": "229Th", "quadrupole_coupling_size_MHz": 3151, "highest_NQR_line_MHz": 945}, "N1": {"Vzz_1e21_V_per_m2": 1.13, "asymmetry": 0.64, "Vzz_axis": "at 53° to its shortest bond (to Ce)", "isotope": "14N", "quadrupole_coupling_size_MHz": 0.56, "highest_NQR_line_MHz": 0.51}, "N2": {"Vzz_1e21_V_per_m2": 1.05, "asymmetry": 0.74, "Vzz_axis": "at 52° to its shortest bond (to Ce)", "isotope": "14N", "quadrupole_coupling_size_MHz": 0.52, "highest_NQR_line_MHz": 0.486}}}, "ground_state": {"method": "r²SCAN", "program": "our DFT code", "energy_above_hull_meV_per_atom": 3, "magnetic_order": "none"}, "repeats": [{"of": "a calculation of field gradients", "report": ["Electric field gradients at N, by VASP in r²SCAN, for the crystal at rest. Vzz is the tensor's principal value of largest size, in 10²¹ V/m², and η its asymmetry. C_Q is the size of eQVzz/h, for ¹⁴N, which has spin 1 and Q = +20.44 mb. Every atom is held where it was in our DFT code's calculation of the field gradients.", "N1: Vzz = +1.17 at 53° to its shortest bond (to Ce) and η = 0.65, so ¹⁴N has C_Q = 0.579 MHz and its highest NQR line at 0.528 MHz.", "N2: Vzz = +1.09 at 52° to its shortest bond (to Ce) and η = 0.74, so ¹⁴N has C_Q = 0.538 MHz and its highest NQR line at 0.503 MHz.", "Of these sites N1 counts, since its gradient is the largest.", "Vzz at other sites: Sr1 −6.18, Sr2 −5.97, Ce +15.6, Th +39.4.", "Spin–orbit coupling is left out, which can move the gradients at and beside Ce and Th.", "In our tests in r²SCAN, gradients of over 10²¹ V/m² differed between the two codes by 2.5% in the median, and by 14% or more at one site in ten.", "The number of sites follows from the structure, which the repeat holds, so it isn't checked."]}], "notes_on_the_results": {"notes": ["By Löwdin's projections, N1's p orbital along the axis of Vzz holds 1.35 electrons, and the two across it 1.38 each on average; N2's p orbital along the axis of Vzz holds 1.35 electrons, and the two across it 1.38 each on average. These counts move charge from anions to cations, so they compare only between sites with like neighbours, and to about 0.03 electron. In our tests an imbalance of under 0.2 electron followed the gradient poorly."]}, "run_times": {"this_property": ["Our DFT code, r²SCAN single point with electric field gradients (12 atoms, 192 k-points): 1.8 min on 4 vCPUs (Intel Xeon).", "Our DFT code, r²SCAN single point (12 atoms, 192 k-points): 71 s on 4 vCPUs (Intel Xeon).", "Together these used 12 vCPU-minutes."]}}